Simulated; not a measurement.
{"formula": "Ti7Bi3", "space_group": "C2/m", "property": "orbital make-up of the electronic states", "method": {"name": "r²SCAN, with Löwdin's projections of the states", "program": "our DFT code", "known_error": "In our tests on 61 crystals, our DFT code and VASP agreed within 0.05 eV on a centre and 1 point on a share nine times in ten, but another choice of orbitals often changes a share by 10 to 60% of itself, and typically moves a centre by 0.1 eV, or by 0.3 for an early metal's d and 0.7 for a metal's p."}, "notes": ["Our DFT code projects the states on free atoms' orbitals, made orthogonal by Löwdin's method, and our own script averages over energy, so counts and shares are approximate.", "A shell's centre is the mean energy of the middle 80% of its filled states, over all its element's atoms, and its marks are the means around their 10% and 90% points. Its count includes its share of the bonds, so a formally empty shell has one too.", "Energies are from the Fermi level, and states are counted down to −17 eV. A shell may have gaps between its marks, so its centre is a mean and needn't be a level. Weight in a distant band can pull a mark far out, and the centre too.", "Densities of states are of both spins, and are converged to about 5%, except beside narrow peaks and in dips. Those at the Fermi level are averaged over about 0.1 eV, so beside a steep edge they take in its tail.", "The rest of the states lies in shells that aren't named, such as most elements' outer s, or in no orbital, as between the atoms. Most metals' empty p shells aren't projected on, so their neighbours' counts and shares take in part of that weight.", "These states are calculated without spin–orbit coupling, which would split Bi 6p.", "The remaining notes are on the crystal's structure and ground state.", "r²SCAN can give a metal moments that are too large, or that the real one lacks, and can choose the wrong order."], "values": {"filled_shells": {"Ti 3d": {"electrons_per_atom": 3.0, "centre_eV": -1.33, "lower_mark_eV": -3.9, "upper_mark_eV": -0.3}, "Bi 6s": {"electrons_per_atom": 1.6, "centre_eV": -12.01, "lower_mark_eV": -12.8, "upper_mark_eV": -9.6}, "Bi 6p": {"electrons_per_atom": 3.8, "centre_eV": -3.88, "lower_mark_eV": -5.5, "upper_mark_eV": -1.9}}, "states_at_the_fermi_level_per_eV_per_atom": 0.71, "mean_states_per_eV_per_atom_in_ranges_from_the_fermi_level": {"−1.5 to 0 eV": 1.09, "−0.3 to 0 eV": 0.73, "0 to 0.3 eV": 0.8, "0 to 1.5 eV": 1.11}, "shares_at_the_fermi_level_percent": {"Ti 3d": 88, "Bi 6p": 4, "Bi 6s": 1, "the rest": 7}, "states_at_the_fermi_level_per_eV_per_atom_of_its_element": {"Ti 3d": 0.89, "Bi 6s": 0.013, "Bi 6p": 0.093}}, "structure": {"cell": {"a": 16.044, "b": 4.036, "c": 6.28, "beta": 106.8}, "sites": [["Ti", "2a", 0, 0, 0], ["Ti", "4i", 0.1984, 0, 0.6038], ["Ti", "4i", 0.392, 0, 0.197], ["Ti", "4i", 0.4072, 0, 0.698], ["Bi", "2c", 0, 0, 0.5], ["Bi", "4i", 0.1906, 0, 0.1351]], "relaxed_in": "r²SCAN", "starting_structure": "a calculated one from the Alexandria database"}, "ground_state": {"method": "r²SCAN", "program": "our DFT code", "energy_above_hull_meV_per_atom": 88, "magnetic_order": "antiferromagnetic"}, "notes_on_the_results": {"notes": ["Within 1.5 eV of the Fermi level the density of states, per eV and atom and averaged over about 0.1 eV, is highest (1.89) at the upper end of that range. Within 1.5 eV of the Fermi level it is lowest (0.69) at the lower end of that range."]}, "run_times": {"this_property": ["Our DFT code, r²SCAN single point with density of states (20 atoms, 180 k-points, 990-point k-mesh for the density of states, spin-polarised): 5.6 min on 16 vCPUs (AMD EPYC)."]}}